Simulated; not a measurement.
{"formula": "Sc2Co4GaGe3", "space_group": "P-4m2", "property": "relaxed structure and formation energy", "method": {"name": "r²SCAN", "program": "dft", "known_error": "On magnetic metals in our tests, it missed measured formation enthalpies by 0.08 eV per atom and volumes by 2% on average. Its competing phases and elements may have used any of our builds. Put on one zero, their energies agreed within 0.13 meV per atom in nine of ten, but about one magnetic run in fifty ended in another state."}, "notes": ["A learned potential took the relaxation's first steps, and DFT finished it. No distortion of lower symmetry was looked for, except any that an order of spins or orbitals brings, so the crystal may be unstable against one.", "The hull is built from a list of measured and predicted phases of these elements, in the same method. Most of those were relaxed by a learned potential and then loosely by DFT, which in a few left the potential's cell as it was.", "In our tests the cohesive energies of 22 transition metals missed by 0.4 eV per atom on average, and a compound carries its elements' errors in proportion.", "The states at the Fermi level are averaged over about 0.1 eV.", "A label such as Co1 counts that element's sites, in the structure's order.", "Our list of phases has no other structure of this formula, so none was compared.", "r²SCAN puts the magnetic metals Cr, Fe and Co too low in energy beside many of their compounds, so one that has been made can seem unstable, most of all where that element is among its competing phases. In our tests, the formation energies of CoSb, Co₂P, Zr₂Co, HfCo₂, FeGe, FeSi and Cr₃Si lay about 0.1 to 0.2 eV per atom above measured ones, but those of Pt's alloys with Cr or Fe (CrPt₃, FePt, FePt₃ and Fe₃Pt) lay about as far below."], "caution": "Some of these results are doubtful; see the notes after them.", "structure": {"cell": {"a": 3.826, "c": 9.943}, "sites": [["Sc", "2g", 0, 0.5, 0.252], ["Co", "1a", 0, 0, 0], ["Co", "1b", 0.5, 0.5, 0], ["Co", "2g", 0, 0.5, 0.6414], ["Ga", "1c", 0.5, 0.5, 0.5], ["Ge", "1d", 0, 0, 0.5], ["Ge", "2g", 0, 0.5, 0.8696]], "relaxed_in": "r²SCAN", "before_relaxation": {"source": "a calculated one from the Alexandria database", "space_group": "P-4m2", "cell": {"a": 3.885, "c": 9.876}, "sites": [["Sc", "2g", 0, 0.5, 0.2502], ["Co", "1a", 0, 0, 0], ["Co", "1b", 0.5, 0.5, 0], ["Co", "2g", 0, 0.5, 0.6383], ["Ga", "1c", 0.5, 0.5, 0.5], ["Ge", "1d", 0, 0, 0.5], ["Ge", "2g", 0, 0.5, 0.8682]]}}, "values": {"formation_energy_eV_per_atom": -0.374, "energy_above_hull_meV_per_atom": 112, "cohesive_energy_eV_per_atom": 4.52, "band_gap_eV": 0.0, "states_at_fermi_level_per_eV_per_atom": 0.8, "unenhanced_sommerfeld_coefficient_mJ_per_K2_per_mol_of_atoms": 1.9, "density_g_per_cm3": 7.0, "volume_Å3_per_atom": 14.56, "magnetic_order": "antiferromagnetic", "kind_of_order_is_decided_in_this_method": true, "net_moment_μB_per_formula_unit": 0.0, "dimensions_of_bonding": 3, "is_polar": false, "nearest_neighbours_Å": {"Co–Ge": 2.27, "Co–Ga": 2.37, "Sc–Co": 2.91}, "neighbours": {"Sc": "8 Co (4 at 2.91 and 4 at 3.15 Å), 6 Ge (4 at 2.96 and 2 at 3.12 Å) and 2 Ga at 3.12 Å", "Co1 and Co2": "4 Ge at 2.31 Å, 4 Co at 2.71 Å and 4 Sc at 3.15 Å [distorted cuboctahedron]", "Co3": "3 Ge (1 at 2.27 and 2 at 2.37 Å), 2 Ga at 2.37 Å and 4 Sc at 2.91 Å", "Ga": "4 Co at 2.37 Å, 4 Ge at 2.71 Å and 4 Sc at 3.12 Å [distorted cuboctahedron]", "Ge1": "4 Co at 2.37 Å, 4 Ga at 2.71 Å and 4 Sc at 3.12 Å [distorted cuboctahedron]", "Ge2": "5 Co (1 at 2.27 and 4 at 2.31 Å) and 4 Sc at 2.96 Å"}, "shortest_distances_of_other_pairs_Å": {"Ge–Ge": 3.75, "Sc–Sc": 3.83, "Ga–Ga": 3.83}, "lowest_mixture_of_other_formulas": [{"formula": "Sc4Co7Ge6", "space_group": "Im-3m", "share_of_atoms": 0.85, "formation_energy_eV_per_atom": -0.536, "structure_is_from": "the Materials Project"}, {"formula": "CoGa2", "space_group": "P4/mmm", "share_of_atoms": 0.15, "formation_energy_eV_per_atom": -0.204, "structure_is_by_analogy": true}], "energy_above_that_mixture_meV_per_atom": 112}, "notes_on_the_results": {"notes": ["The formation energy is relative to hcp Sc (ferromagnetic in r²SCAN, unlike the real metal; the moments lower that metal by about 40 meV per Sc atom), ferromagnetic fcc Co (lower in r²SCAN than its usual form), α-Ga and diamond Ge.", "DFT often gives a metal weak moments that the real one lacks, so this one's may not be real."]}, "run_times": {"relaxation_and_ground_state": ["The learned potential PET-OMat, first guess at the structure, which DFT may not use (10 atoms): 8 s on 4 vCPUs (AMD EPYC).", "r²SCAN single point, 5 runs (10 atoms): from 18 s (256 k-points, spin-polarised, light settings) to 1.7 min (588 k-points, spin-polarised) on 4 vCPUs, summing to 3.6 min.", "r²SCAN single point, 7 runs (spin-polarised): from 12 s to 2.0 min (both of those: 20 atoms, 128 k-points, light settings) on 16 vCPUs, summing to 6.7 min.", "r²SCAN relaxation, 2 runs (spin-polarised, 6 steps): 23 s (10 atoms, 256 k-points) and 2.1 min (20 atoms, 128 k-points) on 16 vCPUs.", "r²SCAN single point with band energies (20 atoms, 294 k-points, bands at 165 k-points, spin-polarised): 2.4 min on 16 vCPUs (AMD EPYC).", "Together these used 3.4 vCPU-hours."]}}